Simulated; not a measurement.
{"material": "amorphous Ta₇₀Ge₁₆Pb₉Ti₅ oxide", "family": "optical oxide films and glasses", "design": {"base": "Ta", "second": "Pb", "second_percent": 9, "third": "Ti", "third_percent": 5, "fourth": "Ge", "fourth_percent": 16}, "nominal_atomic_percent": {"Ge": 4.91, "O": 69.33, "Pb": 2.76, "Ta": 21.47, "Ti": 1.53}, "method": "The learned potential PET-MAD-S 1.6 cooled 6 melts of about 102 atoms (starting temperature 3800 to 4400 K) at 84 to 96 K/ps, with its pressure corrected to DFT's, to 45% of their starting temperature, and then to 300 K in a few ps. r²SCAN+rVV10 then relaxed each glass's atoms and volume at 0 K. Springs kept the hot anions from pairing. So fast a quench leaves more disorder than a real glass has, and the composition may really crystallise or unmix. VASP then calculated the cells in r²SCAN+rVV10 at one k-point, without spin. A cell counts as relaxed if no force is over 0.15 eV/Å. A learned potential proposes how the ions follow a strain or a field, and directions in which it slides are pinned. That can leave one cell's modulus a fifth too high. The moduli are Voigt's averages, an upper bound. Neighbours are counted within 1.32 times the cation's usual distance to its three nearest anions, and their means are over the cations. The mean bond length averages each kind of bond's median. The formation energy is from the elements' crystals and molecules, whose runs had their own cutoff and k-meshes, with no correction. The electrons' responses are plain r²SCAN's. The spectrum is of independent electrons on a finer mesh, with the empty bands raised by HSE06's shift. Tauc's line is fitted where α is 30,000 to 200,000 per cm, and no gap is given where it ends well below the cells' lowest transitions. The index is at 633 nm, from ε∞ in a finite field, with that spectrum's dispersion.", "check_against_measurements": {"summary": "Against measurements on dense films and bulk glasses of oxides and oxynitrides, this method's mean error, and its root-mean-square error in a change, were: density 1% low and 5% (45 cases); Young's modulus 18% low and 21% (29 cases); index 1% high and 3% (34 cases); dielectric constant κ 3% low and 37% (76 cases); Tauc gap 13% low and 23% (31 cases, and 1 with no value). Over amorphous materials of all sorts, they were 1% high and 2% for 50 bond lengths, and 1% high and 13% for 53 coordination numbers. No formation energy or thermal conductivity was compared.", "properties": {"density": {"bar": "met", "least_change_taken_as_resolved": "12%"}, "Young's modulus": {"bar": "missed, with an error in a change of 21% (23% among films), against a bar of 11% and 64% for predicting no change", "least_change_taken_as_resolved": "26%"}, "refractive index": {"bar": "missed, with an error in a change of 4.1% among films, against a bar of 3.5% and 19% for predicting no change", "least_change_taken_as_resolved": "7%"}, "dielectric constant κ": {"bar": "missed, with an error in a change of 37% (45% among films), against a bar of 15% and 90% for predicting no change", "least_change_taken_as_resolved": "57%"}, "Tauc gap": {"bar": "missed, with an error in a change of 23%, against a bar of 9% and 39% for predicting no change", "least_change_taken_as_resolved": "26%"}, "mean bond length": {"bar": "missed, with an error in a change of 2.7% among films, against a bar of 2% and 22% for predicting no change", "least_change_taken_as_resolved": "4%"}, "mean coordination number": {"bar": "missed, with an error in a change of 13% (15% among films), against a bar of 10% and 69% for predicting no change", "least_change_taken_as_resolved": "17%"}}}, "density_g_per_cm3": {"mean": 7.024, "standard_error": 0.106, "cells": 6}, "youngs_modulus_gpa": {"mean": 86.614, "standard_error": 3.907, "cells": 5}, "refractive_index": {"mean": 2.084, "standard_error": 0.02, "cells": 4}, "static_dielectric_constant": {"mean": 19.794, "standard_error": 1.494, "cells": 4}, "tauc_gap_ev": {"mean": 4.594, "standard_error": 0.022, "cells": 4}, "mean_coordination": {"mean": 5.505, "standard_error": 0.071, "cells": 6}, "mean_bond_length_angstrom": {"mean": 2.009, "standard_error": 0.009, "cells": 6}, "formation_energy_ev_per_atom": {"mean": -2.765, "standard_error": 0.008, "cells": 6}, "reuss_lower_bound_on_youngs_modulus_gpa": 79.468, "neighbours": {"Ge": {"O": {"number": 4.1, "median_distance_angstrom": 1.757}}, "O": {"Ge": {"number": 0.289, "median_distance_angstrom": 1.757}, "Pb": {"number": 0.271, "median_distance_angstrom": 2.645}, "Ta": {"number": 1.765, "median_distance_angstrom": 1.958}, "Ti": {"number": 0.111, "median_distance_angstrom": 1.922}}, "Pb": {"O": {"number": 6.765, "median_distance_angstrom": 2.645}}, "Ta": {"O": {"number": 5.682, "median_distance_angstrom": 1.958}}, "Ti": {"O": {"number": 5.222, "median_distance_angstrom": 1.922}}}, "spectrum": {"note": "Near and below the gap it includes the defect states that so fast a quench leaves.", "photon_energy_ev": [3.6, 4.1, 4.6, 5.1, 5.6, 6.1, 6.6, 7.1, 7.6], "epsilon_2": [0.0, 0.0, 0.054, 0.645, 2.268, 4.424, 5.427, 5.563, 5.227]}, "notes_on_the_results": {"remarks": ["Cell 4 gave no elastic constants. They came out unstable, which this method's noise can cause.", "HSE06's highest filled and lowest empty levels at Γ, which may be a defect's, lie 4.48, 4.56, 4.49, 4.29 eV apart in the cells. It puts the six levels on each side of the gap 1.05 eV further apart, on average, than r²SCAN does.", "Tauc's line is fitted to the cells' mean r²SCAN spectrum of independent electrons, raised by that much, where α is 30,000 to 200,000 cm⁻¹. α first reaches 10,000 cm⁻¹ at 4.75 eV and 100,000 cm⁻¹ at 5.25 eV.", "The cells' own indices are 2.142, 2.070, 2.050, 2.074, and those cells' mean density is 7.071 g/cm³."]}, "run_times": ["melt and quench on the learned potential PET-MAD-S 1.6 (with VASP's single points, to correct its pressure), 6 runs (101 to 104 atoms): 8,458 to 15,700 s each on 4 vCPUs (AMD EPYC, Intel Xeon).", "r²SCAN+rVV10 relaxation in VASP, 6 runs (101 to 104 atoms): 1,660 to 5,478 s each on 16 vCPUs (AMD EPYC, Intel Xeon).", "r²SCAN response to a field in VASP, 4 runs (101 to 104 atoms): 1,625 to 3,598 s each on 16 vCPUs (AMD EPYC, Intel Xeon).", "r²SCAN+rVV10 force constants in VASP, 4 runs (101 to 104 atoms): 1,223 to 2,710 s each on 16 vCPUs (AMD EPYC).", "r²SCAN+rVV10 elastic constants in VASP, 5 runs (101 to 104 atoms): 1,938 to 4,095 s each on 16 vCPUs (AMD EPYC, Intel Xeon).", "HSE06 levels in VASP, 4 runs (101 to 104 atoms): 320 to 483 s each on 16 vCPUs (AMD EPYC, Intel Xeon).", "r²SCAN optical spectrum in VASP, 4 runs (101 to 104 atoms): 911 to 1,102 s each on 16 vCPUs (AMD EPYC).", "r²SCAN response to a field in VASP (again, by damped steps, as the Born charges had missed their sum rule), 2 runs (101 to 104 atoms): 5,296 to 5,892 s each on 16 vCPUs (AMD EPYC).", "r²SCAN+rVV10 elastic constants in VASP, with no result: 2,485 s on 16 vCPUs (AMD EPYC)."]}